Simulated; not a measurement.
{"formula": "Ga2Sn2S5", "space_group": "Pna2_1", "property": "the band gap in the modified Becke–Johnson potential, a semilocal stand-in for a hybrid", "method": {"name": "the mBJ potential, starting from the crystal as relaxed in r²SCAN", "program": "VASP 6.6.1", "run_in": "mBJ", "in_general": "Tran and Blaha's potential (2009) is made for gaps. It is self-consistent on the ground state's structure and magnetic order, without spin–orbit coupling. In our tests against measured gaps, it erred by 0.2 eV without bias for 29 common s–p semiconductors, where r²SCAN was 0.55 too low. mBJ averaged 0.7 too low for wide-gap insulators, 0.4 for empty d shells and 1.3 for copper(I). Open d shells can be far off. VASP gives the potential and its levels, and our own scripts find the band edges.", "caveats": ["The authors of mBJ fitted its two parameters to the measured band gaps of 23 solids, and this crystal may have been among them."]}, "values": {"band_gap_in_mBJ_in_eV": 2.16, "excess_of_the_least_direct_gap_over_the_band_gap_in_mBJ_in_eV": 0.08}, "structure": {"cell": {"a": 12.554, "b": 6.328, "c": 10.973}, "sites": [["Ga", "4a", 0.1815, 0.1546, 0], ["Ga", "4a", 0.2307, 0.6471, 0.1663], ["Sn", "4a", 0.0215, 0.4469, 0.5256], ["Sn", "4a", 0.0377, 0.0496, 0.297], ["S", "4a", 0.0059, 0.1438, 0.0588], ["S", "4a", 0.0597, 0.6469, 0.2416], ["S", "4a", 0.1736, 0.9802, 0.8157], ["S", "4a", 0.2131, 0.4904, 0.6424], ["S", "4a", 0.228, 0.4956, 0.9799]], "relaxed_in": "r²SCAN", "starting_structure": "a measured one from the Crystallography Open Database"}, "notes_on_the_results": {"notes": ["Band gap in mBJ, by VASP, on the structure that r²SCAN gave: 2.16 eV, indirect, from a point near k = (0, 0.16, 0) to a point near k = (0.42, 0.33, 0.06). At their nearest, the two edges' k-points lie 0.27 Å⁻¹ apart. The least direct gap is 2.24 eV, at a point near k = (0, 0.28, 0). Here k is in the reciprocal axes of the conventional cell.", "The potential's strength c, which follows from the cell's mean of |∇ρ|/ρ, is 1.25. Becke and Johnson's own potential has c = 1.", "Band gap in r²SCAN itself, by our DFT code in the ground state: 1.98 eV, indirect, from a point near k = (0, 0.16, 0) to a point near k = (0.36, 0.32, 0.02)."]}, "run_times": {"this_calculation": ["VASP, mBJ ground state and band-edge search (36 atoms, 12 k-points): 45 min on 16 vCPUs (Intel Xeon)."]}}